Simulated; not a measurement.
{"formula": "VMoMnFeAl", "space_group": "R3m", "property": "relaxed structure and formation energy", "method": {"name": "r²SCAN", "program": "dft", "known_error": "On magnetic metals in our tests, it missed measured formation enthalpies by 0.08 eV per atom and volumes by 2% on average. Its competing phases and elements may have used any of our builds. Put on one zero, their energies agreed within 0.13 meV per atom in nine of ten, but about one magnetic run in fifty ended in another state."}, "notes": ["A learned potential took the relaxation's first steps, and DFT finished it. No distortion of lower symmetry was looked for, except any that an order of spins or orbitals brings, so the crystal may be unstable against one.", "The hull is built from a list of measured and predicted phases of these elements, in the same method. Most of those were relaxed by a learned potential and then loosely by DFT, which in a few left the potential's cell as it was.", "In our tests the cohesive energies of 22 transition metals missed by 0.4 eV per atom on average, and a compound carries its elements' errors in proportion.", "Our list of phases has no other structure of this formula, so none was compared.", "r²SCAN puts the magnetic metals Cr, Fe and Co too low in energy beside many of their compounds, so one that has been made can seem unstable, most of all where that element is among its competing phases. In our tests, the formation energies of CoSb, Co₂P, Zr₂Co, HfCo₂, FeGe, FeSi and Cr₃Si lay about 0.1 to 0.2 eV per atom above measured ones, but those of Pt's alloys with Cr or Fe (CrPt₃, FePt, FePt₃ and Fe₃Pt) lay about as far below.", "r²SCAN can give a metal moments that are too large, or that the real one lacks, and can choose the wrong order."], "caution": "Some of these results are doubtful; see the notes after them.", "values": {"formation_energy_eV_per_atom": -0.162, "energy_above_hull_meV_per_atom": 110, "cohesive_energy_eV_per_atom": 4.52, "band_gap_eV": 0.0, "states_at_fermi_level_per_eV_per_atom": 0.27, "unenhanced_sommerfeld_coefficient_mJ_per_K2_per_mol_of_atoms": 0.64, "density_g_per_cm3": 6.9, "volume_Å3_per_atom": 13.71, "magnetic_order": "antiferromagnetic", "kind_of_order_is_decided_in_this_method": true, "net_moment_μB_per_formula_unit": 0.0, "dimensions_of_bonding": 3, "is_polar": true, "nearest_neighbours_Å": {"V–Mn": 2.56, "Mn–Fe": 2.58, "Mo–Fe": 2.58, "Fe–Al": 2.59}, "neighbours": {"V": "3 Mn at 2.56 Å, 4 Fe (1 at 2.59 and 3 at 3.05 Å), 3 Mo at 2.64 Å and 4 Al (1 at 2.68 and 3 at 3.00 Å)", "Mo": "3 Fe at 2.58 Å, 3 V at 2.64 Å, 4 Mn (1 at 2.67 and 3 at 3.00 Å) and 4 Al (1 at 2.73 and 3 at 2.97 Å)", "Mn": "3 V at 2.56 Å, 4 Fe (1 at 2.58 and 3 at 3.06 Å), 3 Al at 2.63 Å and 4 Mo (1 at 2.67 and 3 at 3.00 Å)", "Fe": "4 Mn (1 at 2.58 and 3 at 3.06 Å), 3 Mo at 2.58 Å, 4 V (1 at 2.59 and 3 at 3.05 Å) and 3 Al at 2.59 Å", "Al": "3 Fe at 2.59 Å, 3 Mn at 2.63 Å, 4 V (1 at 2.68 and 3 at 3.00 Å) and 4 Mo (1 at 2.73 and 3 at 2.97 Å)"}, "lowest_mixture_of_other_formulas": [{"formula": "Mn2VAl", "space_group": "Fm-3m", "share_of_atoms": 0.4, "formation_energy_eV_per_atom": -0.359, "structure_is_from": "the Materials Project"}, {"formula": "Mo3Al", "space_group": "Pm-3n", "share_of_atoms": 0.267, "formation_energy_eV_per_atom": -0.257, "structure_is_from": "the Materials Project"}, {"formula": "VFe2", "space_group": "I4/mmm", "share_of_atoms": 0.2, "formation_energy_eV_per_atom": -0.127, "structure_is_by_analogy": true}, {"formula": "Fe2VAl", "space_group": "Fm-3m", "share_of_atoms": 0.133, "formation_energy_eV_per_atom": -0.264, "structure_is_from": "the Materials Project"}], "energy_above_that_mixture_meV_per_atom": 110}, "structure": {"cell": {"a": 4.234, "c": 13.249}, "sites": [["V", "3a", 0, 0, 0], ["Mo", "3a", 0, 0, 0.4079], ["Mn", "3a", 0, 0, 0.6098], ["Fe", "3a", 0, 0, 0.8047], ["Al", "3a", 0, 0, 0.2022]], "relaxed_in": "r²SCAN", "before_relaxation": {"source": "a calculated one from the Alexandria database", "space_group": "R3m", "cell": {"a": 4.106, "c": 13.037}, "sites": [["V", "3a", 0, 0, 0], ["Mo", "3a", 0, 0, 0.4155], ["Mn", "3a", 0, 0, 0.6124], ["Fe", "3a", 0, 0, 0.809], ["Al", "3a", 0, 0, 0.2094]]}}, "notes_on_the_results": {"notes": ["The states at the Fermi level are averaged over about 0.1 eV. Its bands overlap so little that this average may be what gives it most of them, so they and the Sommerfeld coefficient are only rough.", "The formation energy is relative to bcc V, bcc Mo, antiferromagnetic δ-Mn (lower in r²SCAN than its usual form), ferromagnetic bcc Fe and fcc Al.", "It has no gap, as the valence and conduction bands overlap, by at least 0.14 eV."]}, "run_times": {"relaxation_and_ground_state": ["The learned potential PET-OMat, first guess at the structure, which DFT may not use (5 atoms): 7 s on 4 vCPUs (AMD EPYC).", "r²SCAN single point, 5 runs (5 atoms, spin-polarised): from 32 s to 4.6 min (both of those: 784 k-points, light settings) on 4 vCPUs, summing to 11 min.", "r²SCAN relaxation, 4 runs (spin-polarised): from 12 s (10 atoms, 392 k-points, 6 steps) to 32 s (5 atoms, 675 k-points, 10 steps) on 16 vCPUs, summing to 80 s.", "r²SCAN single point, 22 runs: from 9 s (5 atoms, 675 k-points, spin-polarised, light settings) to 70 s (5 atoms, 1,600 k-points, spin-polarised) on 4 vCPUs, summing to 8.4 min.", "r²SCAN single point, 10 runs (10 atoms, spin-polarised): from 9 s (350 k-points, light settings) to 38 s (392 k-points, light settings) on 16 vCPUs, summing to 2.8 min.", "r²SCAN single point with band energies, 3 runs (10 atoms, 722 k-points, spin-polarised): from 16 s (bands at 16 k-points) to 34 s (bands at 613 k-points) on 16 vCPUs (AMD EPYC), summing to 72 s.", "Together these used 2.7 vCPU-hours."]}}